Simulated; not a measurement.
{"formula": "LaSiBO5", "space_group": "P3_121", "property": "infrared spectrum", "method": {"name": "r²SCAN, from the harmonic vibrations at Γ and the Born charges", "program": "dft", "known_error": "In our tests of r²SCAN on 200 measured infrared and Raman lines of 41 crystals, half of the frequencies were within 1.6% and nine in ten within 7%, soft ones worst, but no intensity was compared with a measurement."}, "notes": ["By symmetry, the optical modes are 10A1, seen in Raman spectra alone; 13A2, seen in infrared spectra alone; and 23E, seen in both Raman and infrared spectra.", "The remaining notes are on the crystal's structure and ground state.", "The gap in r²SCAN is typically 20 to 30% too narrow, by our tests."], "caution": "Some of these results are doubtful; see the notes after them.", "structure": {"cell": {"a": 6.839, "c": 6.797}, "sites": [["La", "3a", 0.3981, 0, "1/3"], ["Si", "3b", 0.4165, 0, "5/6"], ["B", "3a", 0.8917, 0, "1/3"], ["O", "3b", 0.9607, 0, "5/6"], ["O", "6c", 0.1371, 0.6042, 0.3308], ["O", "6c", 0.1526, 0.3434, 0.0289]], "relaxed_in": "r²SCAN", "starting_structure": "a measured one from the Crystallography Open Database"}, "values": {"infrared_active_lines": 36, "strongest_line_cm-1": 883, "its_intensity_km_per_mol": 1966, "total_intensity_km_per_mol": 7137, "highest_polar_longitudinal_frequency_cm-1": 1132, "lines": [{"frequency_cm-1": -11, "symmetry": "A2 (∥ c)", "relative_intensity": 0, "raman_active": false, "kinetic_energy": "O 93%"}, {"frequency_cm-1": 177, "symmetry": "E (⊥ c)", "relative_intensity": 15, "raman_active": true, "kinetic_energy": "O 64%, La 30%"}, {"frequency_cm-1": 743, "symmetry": "E (⊥ c)", "relative_intensity": 15, "raman_active": true, "kinetic_energy": "O 57%, B 38%"}, {"frequency_cm-1": 831, "symmetry": "A2 (∥ c)", "relative_intensity": 18, "raman_active": false, "kinetic_energy": "O 49%, Si 39%"}, {"frequency_cm-1": 883, "symmetry": "E (⊥ c)", "relative_intensity": 100, "raman_active": true, "kinetic_energy": "O 63%, Si 23%"}, {"frequency_cm-1": 935, "symmetry": "E (⊥ c)", "relative_intensity": 18, "raman_active": true, "kinetic_energy": "O 62%, B 26%", "motion": "stretches B–O"}, {"frequency_cm-1": 953, "symmetry": "A2 (∥ c)", "relative_intensity": 43, "raman_active": false, "kinetic_energy": "B 53%, O 47%", "motion": "stretches B–O"}, {"frequency_cm-1": 1006, "symmetry": "A2 (∥ c)", "relative_intensity": 30, "raman_active": false, "kinetic_energy": "O 54%, Si 45%"}, {"frequency_cm-1": 1025, "symmetry": "E (⊥ c)", "relative_intensity": 38, "raman_active": true, "kinetic_energy": "O 45%, B 34%, Si 20%"}, {"frequency_cm-1": 1131, "symmetry": "E (⊥ c)", "relative_intensity": 0, "raman_active": true, "kinetic_energy": "O 53%, B 41%", "motion": "stretches B–O"}], "all_absorbing_lines_cm-1": [-11, 98, 102, 117, 120, 142, 168, 177, 200, 204, 247, 272, 315, 353, 358, 399, 437, 481, 487, 523, 527, 559, 605, 630, 743, 831, 831, 881, 883, 935, 953, 986, 1006, 1016, 1025, 1131], "their_relative_intensities": [0, 0, 0, 2, 6, 1, 13, 15, 10, 0, 0, 0, 1, 3, 2, 5, 10, 5, 1, 11, 1, 2, 1, 3, 15, 7, 18, 0, 100, 18, 43, 1, 30, 0, 38, 0]}, "ground_state": {"method": "r²SCAN", "program": "dft", "energy_above_hull_meV_per_atom": 0, "magnetic_order": "none"}, "notes_on_the_results": {"notes": ["The Born charges, as means over directions and each element's atoms, are 4.17 for La, 3.27 for Si, 2.51 for B and −1.99 for O.", "The lines are at their harmonic, transverse frequencies, and a negative one is imaginary. Stability away from Γ wasn't calculated. Only some are described one by one, mostly the strongest. Intensities are areas, averaged over directions and for a mole of the formula as it's written. A relative one has the largest as 100. Brackets give the direction of the field that is absorbed. Only the main shares of the kinetic energy are given. A line with no motion named may still stretch bonds.", "The lowest vibration at Γ, at 11i cm⁻¹, is too near zero to tell whether the crystal would distort.", "The remaining notes are on the crystal's structure and ground state.", "The crystal's relaxation began in space group P3_1 with 24 atoms in the primitive cell, and ended within 0.03 Å of the higher symmetry of space group P3_121."]}, "run_times": {"this_property": ["r²SCAN DFPT Γ-point phonons, permittivity and Born charges with their ground state (24 atoms, 4×4×4 k-mesh): 20 min on 16 vCPUs (Intel Xeon)."]}}